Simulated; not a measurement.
{"formula": "MnRhGa2", "space_group": "P4/mmm", "property": "Bader charges", "method": {"name": "r²SCAN, with Bader's analysis of the density", "program": "our DFT code", "known_error": "In our tests on over 100 crystals, our DFT code's and VASP's mean charges of an element differed by 0.01 e in the median, and by about 0.3 e at most, in perchlorates, where our DFT code's match a calculation with all the electrons."}, "notes": ["A Bader charge is not an oxidation state: in a salt it's usually smaller, and in an alloy it also counts how the atoms share the space.", "Our own script averages the atoms' charges, and gives any maximum of the density on a bond between two like atoms of a non-metal or metalloid to those atoms.", "Electrons between the atoms, as in an electride, count as an atom's unless the density has a maximum there.", "The remaining notes are on the crystal's structure and ground state.", "r²SCAN can give a metal moments that are too large, or that the real one lacks, and can choose the wrong order."], "caution": "The crystal's structure or ground state is in some doubt; see the notes after the results.", "values": {"mean_charges_e": {"Mn": 0.57, "Rh": -0.88, "Ga": 0.16}, "mean_basin_volumes_Å3": {"Mn": 11.4, "Rh": 17.7, "Ga": 13.3}}, "structure": {"cell": {"a": 3.899, "c": 3.671}, "sites": [["Mn", "1a", 0, 0, 0], ["Rh", "1c", 0.5, 0.5, 0], ["Ga", "2e", 0, 0.5, 0.5]], "relaxed_in": "r²SCAN", "starting_structure": "a calculated one from the Alexandria database"}, "ground_state": {"method": "r²SCAN", "program": "our DFT code", "energy_above_hull_meV_per_atom": 73, "magnetic_order": "antiferromagnetic"}, "notes_on_the_results": {"notes": ["The remaining notes are on the crystal's structure and ground state.", "The crystal's relaxation moved far from the starting structure.", "In its magnetic order, a distortion strains the crystal by up to 0.3%, which is averaged out in the structure that is given."]}, "run_times": {"this_property": ["Our DFT code, r²SCAN single point with Bader charges (8 atoms, 800 k-points, spin-polarised): 28 s on 16 vCPUs (Intel Xeon)."]}}